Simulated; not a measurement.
{"formula": "AlTiO3", "space_group": "P1", "property": "effective masses", "method": {"name": "r²SCAN+U without spin–orbit coupling or phonons, as the bare bands' conductivity masses, averaged over each edge's carriers at 300 K", "program": "The DFT code and BoltzTraP2 26.3.1"}, "notes": ["A carrier's mass is the harmonic mean over directions.", "The distance to the next band is the least at one k-point, among the states within 0.1 eV of the edge.", "The moments are held in their order, which a real crystal may have lost at 300 K. Another order, even of nearly the same energy, can halve or double a heavy mass.", "Values are capped at 50 mₑ. A heavier mass is only rough, and the interpolation's noise can make it far too light.", "These masses can depend strongly on the U, and with the same U two codes differed by a quarter in one of our tests. Real carriers in such a crystal may hop as small polarons, which are left out.", "The remaining notes are on the crystal's structure and ground state.", "The crystal's structure is within 0.1 Å of space group P-1.", "r²SCAN+U can choose the wrong magnetic order, or give one to a crystal that really has none.", "A U can give moments to a compound with one d electron that really has none, as it does the metal SrVO₃, and VO₂, whose ions really pair.", "With a U, an order of the d orbitals can distort a crystal far more than it really does."], "caution": "Some of these results are doubtful; see the notes after them.", "values": {"electron_mass_mₑ": 3.8, "electron_masses_by_direction_mₑ": {"at 14° from the normal to the bc plane": 1.7, "at 3° from b": 5.4, "at 3° from the normal to the ab plane": 34}, "electron_density_of_states_mass_mₑ": 7.9, "effective_density_of_conduction_states_at_300_K_per_cm3": 5.5e+20, "distance_to_the_next_conduction_band_of_its_spin_eV": 0.31, "hole_mass_mₑ": 5.6, "hole_masses_by_direction_mₑ": {"at 3° from b": 2.2, "at 33° from the normal to the ab plane": 12, "at 43° from a": "over 50"}, "hole_density_of_states_mass_mₑ": 7.6, "effective_density_of_valence_states_at_300_K_per_cm3": 5.3e+20, "distance_to_the_next_valence_band_of_its_spin_eV": 0.03}, "structure": {"cell": {"a": 4.926, "b": 4.933, "c": 5.328, "alpha": 63.46, "beta": 63.83, "gamma": 60.2}, "sites": [["Al", "1a", 0, 0, 0], ["Al", "1a", 0.3038, 0.3044, 0.0909], ["Ti", "1a", 0.5147, 0.5011, 0.4851], ["Ti", "1a", 0.7854, 0.8113, 0.6061], ["O", "1a", 0.1069, 0.7061, 0.8117], ["O", "1a", 0.2078, 0.5893, 0.2889], ["O", "1a", 0.3817, 0.0916, 0.8098], ["O", "1a", 0.6009, 0.9258, 0.2712], ["O", "1a", 0.7113, 0.3762, 0.8073], ["O", "1a", 0.9366, 0.199, 0.2771]], "relaxed_in": "r²SCAN+U (U = 1.4 eV on Ti)", "starting_structure": "a calculated one from the Alexandria database"}, "ground_state": {"method": "r²SCAN+U", "program": "dft", "energy_above_hull_meV_per_atom": 33, "magnetic_order": "antiferromagnetic"}, "notes_on_the_results": {"notes": ["Holes: 2.22 mₑ at 3° from b, 11.7 at 33° from the normal to the ab plane and 300 at 43° from a, with a harmonic mean of 5.56. Their density-of-states mass, with all bands and valleys, is 7.62 mₑ. At the edge's own wavevector, the next band of its spin lies 0.14 eV lower. Among the states within 0.1 eV of the edge, that vertical distance falls to about 0.03 eV.", "The magnetic cell is twice as large as the crystal's primitive cell. That folds the bands, so the next band can be the same one, brought from another wavevector.", "The remaining notes are on the crystal's structure and ground state.", "The crystal's relaxation began in space group R-3 with 10 atoms in the primitive cell, and didn't keep that symmetry."], "on_the_method": {"known_error": "We have no test on magnets or on bands as narrow as its electrons' and holes', whose masses depend strongly on the functional and the U, and whose real carriers often hop as small polarons."}}, "run_times": {"this_property": ["r²SCAN+U single point with band energies, 6 runs (20 atoms, 224 k-points, spin-polarised): from 29 s (bands at 1 k-point) to 62 s (bands at 320 k-points) on 16 vCPUs (AMD EPYC), summing to 5.0 min.", "BoltzTraP2, band interpolation and Boltzmann transport (20 atoms, 10 bands, 511 irreducible k-points): 14 s on 4 vCPUs (Intel Xeon).", "Together these used 82 vCPU-minutes."]}}